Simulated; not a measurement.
{"formula": "Sc4ZrGa5", "space_group": "P4/mmm", "property": "magnetic ordering temperature, exchange couplings and magnons", "method": {"name": "r²SCAN linear response, with a classical Monte Carlo", "program": "The DFT code and UppASD 6.0.2"}, "notes": ["The spins are turned slightly, with all the electrons free to relax, and the energy is mapped on E = −Σ J e·e over pairs of unit vectors, so a positive J favours parallel spins.", "The Curie–Weiss temperature is much rougher than an ordering temperature, and can have the wrong sign where couplings compete.", "A coupling's neighbours are the number of such pairs that an atom of its first site has, on average.", "An element's sites are numbered as they come in the structure."], "caution": "Some of these results are doubtful; see the notes after them.", "values": {"neel_temperature_K": 134, "mean_field_temperature_K": 203, "curie_weiss_temperature_K": 148, "model_keeps_the_order": true, "magnon_bandwidth_meV": null, "mean_spins_with_what_they_induce_μB": {"Sc1": 0.33, "Sc2": 0.32}, "chief_couplings": [{"pair": "Sc1–Sc1", "distance_Å": 3.06, "neighbours": 4, "spins": "parallel", "J_meV": 11.7}, {"pair": "Sc1–Sc1", "distance_Å": 4.32, "neighbours": 4, "spins": "parallel", "J_meV": -2.3}, {"pair": "Sc1–Sc1", "distance_Å": 6.12, "neighbours": 4, "spins": "parallel", "J_meV": 1.9}, {"pair": "Sc1–Sc1", "distance_Å": 8.54, "neighbours": 4, "spins": "opposed", "J_meV": 0.18}, {"pair": "Sc2–Sc2", "distance_Å": 3.06, "neighbours": 4, "spins": "parallel", "J_meV": 10.5}, {"pair": "Sc2–Sc2", "distance_Å": 3.97, "neighbours": 1, "spins": "opposed", "J_meV": 1.6}, {"pair": "Sc2–Sc2", "distance_Å": 4.32, "neighbours": 4, "spins": "parallel", "J_meV": -1.5}, {"pair": "Sc2–Sc2", "distance_Å": 5.01, "neighbours": 4, "spins": "opposed", "J_meV": -1.5}, {"pair": "Sc1–Sc2", "distance_Å": 3.96, "neighbours": 1, "spins": "opposed", "J_meV": 1.7}, {"pair": "Sc1–Sc2", "distance_Å": 5.0, "neighbours": 4, "spins": "opposed", "J_meV": -1.7}]}, "structure": {"cell": {"a": 3.058, "c": 19.865}, "sites": [["Sc", "2g", 0, 0, 0.2007], ["Sc", "2g", 0, 0, 0.4001], ["Zr", "1a", 0, 0, 0], ["Ga", "1d", 0.5, 0.5, 0.5], ["Ga", "2h", 0.5, 0.5, 0.101], ["Ga", "2h", 0.5, 0.5, 0.3006]], "relaxed_in": "r²SCAN", "starting_structure": "a calculated one from the Alexandria database"}, "ground_state": {"method": "r²SCAN", "program": "dft", "energy_above_hull_meV_per_atom": 69, "magnetic_order": "antiferromagnetic", "kind_of_order_is_decided_in_this_method": false}, "notes_on_the_results": {"notes": ["In this calculation it is a metal.", "All of one atom's couplings add up to: Sc1 +51.2, Sc2 +53.1 meV. In such a sum each counts as positive where it favours this order. The model fades them out between 12 and 24 Å, and each sum is of the faded ones, though the chief couplings are given whole. In the model, parallel spins lie 6.9 meV per spin above this order, with the structure held.", "Cooled in UppASD, the model ends in another collinear order, 0.05 meV per spin below this order. That gain is only 0.2% of the cooled state's energy. In that state the Sc1–Sc1 pairs at 8.54 Å that are opposed in this order have a mean cosine of +1.00, and the Sc1–Sc1 pairs at 9.07 Å that are opposed in this order have a mean cosine of +1.00. It differs only in how its layers are stacked, so it counts as the same.", "In one direction its order has next to no stiffness, since its layers or chains are hardly coupled or since couplings cancel, and a lone layer or chain of such spins never quite orders. So the Monte Carlo's figure is only an estimate: the temperature at which the order spreads across the finite sample that was simulated, or across one of its layers. Whether and where the real crystal orders would depend on its anisotropy and on quantum fluctuations, which are left out. Couplings that oppose this order cancel 31% of those that favour it. The Monte Carlo's figure is sensitive to errors in that share.", "Since this order isn't stable in the model, it has no magnons.", "The response is on a k-mesh of 768 points, with a smearing of 0.1 eV.", "Moments this small change their size as they turn, which the model leaves out, so the temperatures may be wrong by a factor of two or more.", "A metal's distant couplings converge slowly. In our test on 142 metals of up to 16 atoms, by the force theorem, a k-mesh 1.5 times as fine, with the couplings faded out by 36 Å, changed the mean-field temperature by a median 1%. It changed those stiffnesses and magnon speeds that we would give as values by a median 3%, and one in ten by over 14%, and it reversed the order's stability against small turns in 9 of the metals.", "The remaining notes are on the crystal's structure and ground state.", "The magnetic order is undecided, since the lowest states are too close to rank with confidence. DFT often gives a metal weak moments that the real one lacks, so this one's may not be real."]}, "run_times": {"this_property": ["r²SCAN single point (10 atoms, 98 k-points, spin-polarised, light settings): 17 s on 4 vCPUs (AMD EPYC).", "r²SCAN single point with exchange couplings (10 atoms, 768 k-points, spin-polarised): 35 min on 16 vCPUs (Intel Xeon).", "UppASD, classical Heisenberg Monte Carlo temperature scan with the model's ground state (4 spins and 2,479 couplings per cell, supercells of some thousands of spins): 17 min on 4 vCPUs (AMD EPYC).", "Together these used 11 vCPU-hours."]}}